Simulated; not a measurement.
{"formula": "CaFe2F10", "space_group": "Pc", "property": "effective masses", "method": {"name": "r²SCAN+U without spin–orbit coupling or phonons, as the bare bands' conductivity masses, averaged over each edge's carriers at 300 K", "program": "The DFT code and BoltzTraP2 26.3.1"}, "notes": ["A carrier's mass is the harmonic mean over directions.", "The distance to the next band is the least at one k-point, among the states within 0.1 eV of the edge.", "The moments are held in their order, which a real crystal may have lost at 300 K. Another order, even of nearly the same energy, can halve or double a heavy mass.", "Values are capped at 50 mₑ. A heavier mass is only rough, and the interpolation's noise can make it far too light.", "These masses can depend strongly on the U, and with the same U two codes differed by a quarter in one of our tests. Real carriers in such a crystal may hop as small polarons, which are left out.", "Coordinates of k are in the reciprocal axes of the conventional cell.", "The remaining notes are on the crystal's structure and ground state.", "In our tests on five chlorides and bromides, the gap in r²SCAN with a U was up to 1.5 eV too narrow. We have tested no fluoride, whose gap may be several eV too narrow.", "r²SCAN+U can choose the wrong magnetic order, or give one to a crystal that really has none."], "caution": "Some of these results are doubtful; see the notes after them.", "values": {"electron_mass_mₑ": 28, "electron_masses_by_direction_mₑ": {"at 3° from a": 15, "along b": 40, "at 3° from the normal to the ab plane": "over 50"}, "electron_density_of_states_mass_mₑ": 11, "effective_density_of_conduction_states_at_300_K_per_cm3": 8.9e+20, "conduction_bottom_at": "zone-boundary point k = (0.5, 0, 0)", "distance_to_the_next_conduction_band_of_its_spin_eV": 0.05, "hole_mass_mₑ": 3.1, "hole_masses_by_direction_mₑ": {"along c": 1.0, "normal to the bc plane": "over 50", "along b": "over 50"}, "hole_density_of_states_mass_mₑ": 9.1, "effective_density_of_valence_states_at_300_K_per_cm3": 6.9e+20, "valence_top_at": "zone-boundary point k = (0.5, 0.5, −0.5)", "distance_to_the_next_valence_band_of_its_spin_eV": 0.5}, "structure": {"cell": {"a": 5.332, "b": 9.902, "c": 7.626, "beta": 111.4}, "sites": [["Ca", "2a", 0, 0.2354, 0], ["Fe", "2a", 0.3495, 0.0082, 0.3514], ["Fe", "2a", 0.5781, 0.498, 0.6271], ["F", "2a", 0.0707, 0.1236, 0.2931], ["F", "2a", 0.119, 0.1272, 0.7597], ["F", "2a", 0.2952, 0.4019, 0.5893], ["F", "2a", 0.3278, 0.0545, 0.092], ["F", "2a", 0.3734, 0.3537, 0.0296], ["F", "2a", 0.5686, 0.1378, 0.4524], ["F", "2a", 0.5816, 0.4496, 0.3788], ["F", "2a", 0.628, 0.1045, 0.8846], ["F", "2a", 0.7944, 0.3586, 0.7378], ["F", "2a", 0.8687, 0.3984, 0.1611]], "relaxed_in": "r²SCAN+U (U = 2.5 eV on Fe)", "starting_structure": "a calculated one from the Materials Project"}, "ground_state": {"method": "r²SCAN+U", "program": "dft", "energy_above_hull_meV_per_atom": 8, "magnetic_order": "antiferromagnetic"}, "notes_on_the_results": {"notes": ["Electrons, whose edge lies at the zone-boundary point k = (0.5, 0, 0): 14.6 mₑ at 3° from a, 40.3 along b and 75 at 3° from the normal to the ab plane, with a harmonic mean of 28.1. Their density-of-states mass, with all bands and valleys, is 10.8 mₑ. At the edge's own wavevector, the next band of its spin lies 0.15 eV higher. Among the states within 0.1 eV of the edge, that vertical distance falls to about 0.05 eV.", "Holes, whose edge lies at the zone-boundary point k = (0.5, 0.5, −0.5): 1.02 mₑ along c, 260 normal to the bc plane and 9500 along b, with a harmonic mean of 3.06. Their density-of-states mass, with all bands and valleys, is 9.08 mₑ. At the edge's own wavevector, the next band of its spin lies 0.55 eV lower. Among the states within 0.1 eV of the edge, that vertical distance falls to about 0.50 eV.", "The gap of these bands, 1.44 eV, is well under HSE06's, 2.91, but HSE06 can overstate the gaps of such compounds, so either may be the nearer."], "on_the_method": {"known_error": "We have no test on magnets or on bands as narrow as its electrons' and holes', whose masses depend strongly on the functional and the U, and whose real carriers often hop as small polarons."}}, "run_times": {"this_property": ["r²SCAN+U single point with band energies, 6 runs (26 atoms, 108 k-points, spin-polarised): from 47 s (bands at 1 k-point) to 4.0 min (bands at 320 k-points) on 16 vCPUs (AMD EPYC), summing to 16 min.", "BoltzTraP2, band interpolation and Boltzmann transport (26 atoms, 6 bands, 605 irreducible k-points): 6 s on 4 vCPUs (Intel Xeon).", "Together these used 4.3 vCPU-hours."]}}